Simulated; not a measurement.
{"what": "The passage of one Ag atom through monolayer 1H-MoS₂ with two S vacancies, one in each face and as close as they can be, at 4% biaxial tension.", "series": ["Metals through monolayer 1H-MoS₂ with two S vacancies, one in each face and as close as they can be, at 4% biaxial tension (the metal changes)", "Ag through monolayer 1H-MoS₂ with two S vacancies, one in each face and as close as they can be, under biaxial tension (the strain changes)"], "method": "Plane-wave PAW DFT in our DFT code, with a smooth cutoff about 450 eV, Gaussian smearing of 0.01 eV, a dipole correction and a search for lower electronic states at each minimum and top. Structures, and every value that names no other method, are from r²SCAN+rVV10 on Γ alone, at its own lattice constant. The values of HSE06+rVV10, rev-vdW-DF2, RPBE are single points at those structures, and not their own minima or saddles. HSE06's rVV10 has our DFT code's own fitted damping. RPBE has no dispersion. Each value under energies includes the change that r²SCAN+rVV10 gave on a Γ-centred 3×3 k-mesh. The periodic cell is neutral, with one guest, and the sheet free-standing, with no substrate, metal film or field. Energies are static, with no zero-point or thermal terms, and with collinear spin and no spin–orbit coupling.", "search": "The learned potential PET-MAD-S 1.6 proposed the structures: it dropped the atom on up to ten spots of each face (or of one, where they're alike) and put it at 16 random places in the sheet, all within 2.5 Å of the defect's middle, and relaxed 12 ways through, of which 2 had their minima relaxed in DFT. The minima and tops given here were then relaxed in r²SCAN+rVV10, with every atom free and the cell fixed, the tops by a climbing elastic band. The atom was also dropped into the widest channel in r²SCAN+rVV10 itself. The path is the lowest over all those hops, which may be joined through copies by symmetry. Hops that looked far lower than the highest weren't climbed. No path was tried on which the atom stays behind in place of one of the sheet's, so a lower route may exist.", "lab_check": "The barriers are unchecked, as we found no measured one for a metal's passage through a known opening. Against related measurements, mostly on supported sheets or bulk crystals, r²SCAN+rVV10 missed two of our marks. Taking a top under the free atom's energy plus 0.3 eV as passable, it gave 4 of 5 reported outcomes (3 of them inferred with DFT's help), but not the only one that was blocked, Au at bilayer silica. For K on graphene it gave a binding 46% (0.46 eV) stronger, and a height just over 7% lower, than those on graphite, against marks of 25% and 7%. It met our marks on 6 bond lengths in graphene's holes (1.2% off on average; 4 are EXAFS fits of N-doped carbon powders) and on adatoms' sites and magnetism (5 of 6 right, but not Co's site).", "known_errors": "The search can miss a lower path or minimum. A second one, with other random starts and twice the effort, moved 5 of 58 random cases' barriers by over 0.1 eV: one down by 0.4 eV (53%), and four up by 8 to 14%. Another learned potential led DFT to a barrier over 0.1 eV lower in 2 of 27 (by 4 to 5%), and to such a deeper minimum in 1 of 28 (by 7% of its binding). Cells about twice as large moved 10 barriers by 0.05 eV on average (1.5% of their mean, but 45% of the smallest), and their binding energies by up to 7%, though the cases that depend most on the k-mesh weren't among them. In 4 cases VASP, on the same structures, differed by up to 0.02 eV in the barrier (at most 8%) and up to 0.13 eV in the binding energy (29% of that one).", "definitions": "A minimum counts if the guest has pulled none of the sheet's atoms from its place and lies within 3.3 Å of the defect's axis, or else only where no other was found. A landing is the lowest such one that an atom dropped from that side relaxed into, which can lie within the sheet, or at which the proposed paths stopped at over 2.1 Å from the middle on that side, if the way from there has the same top. A barrier is the path's top over that landing, so it leaves out the energy to get away again afterwards. The binding energy is the free atom's and the empty sheet's, less that of the deepest minimum that counts, which needn't lie on the path. A height is over the sheet's middle plane, as that lies about the atom. The solid metal is fcc Ag.", "empty_sheet": {"cell": "Mo27S52", "unstrained_lattice_constant_A": 3.172, "faces_are_alike": true, "widest_straight_channel_radius_to_the_nuclei_A": 1.82, "cell_moment_muB": {"r²SCAN+rVV10": 0.0, "HSE06+rVV10": 0.0, "rev-vdW-DF2": 0.0, "RPBE": 0.0}, "highest_filled_and_lowest_empty_level_from_the_upper_vacuum_eV": {"r²SCAN+rVV10": [-5.85, -5.18], "HSE06+rVV10": [-6.15, -5.05]}, "about": "This is the lowest form that was found from starts near the plain cut. One whose atoms have hopped to other sites could be lower.", "largest_move_as_the_opening_relaxed_A": 0.15}, "free_atom_moment_muB": {"r²SCAN+rVV10": 1.0, "HSE06+rVV10": 1.0, "rev-vdW-DF2": 1.0, "RPBE": 1.0}, "outcome": "In r²SCAN+rVV10 the cell's moment is 1 μB at the upper landing and 3 at the top, so the barrier assumes that the spin changes freely on the way.", "energies": {"barrier_from_above_eV": {"r²SCAN+rVV10": 1.69, "HSE06+rVV10": 1.39, "rev-vdW-DF2": 1.91, "RPBE": 2.0}, "binding_energy_eV": {"r²SCAN+rVV10": 3.01, "HSE06+rVV10": 3.17, "rev-vdW-DF2": 2.56, "RPBE": 1.8}, "top_over_the_free_atom_eV": {"r²SCAN+rVV10": -1.32, "HSE06+rVV10": -1.78, "rev-vdW-DF2": -0.65, "RPBE": 0.2}, "deepest_minimum_over_the_solid_metal_eV": {"r²SCAN+rVV10": 0.15}, "top_over_the_solid_metal_eV": {"r²SCAN+rVV10": 1.84}, "deepest_minimum_over_an_adatom_on_the_perfect_sheet_eV": {"r²SCAN+rVV10": -1.89, "HSE06+rVV10": -1.98, "rev-vdW-DF2": -1.83, "RPBE": -1.71}, "top_over_an_adatom_on_the_perfect_sheet_eV": {"r²SCAN+rVV10": -0.2, "HSE06+rVV10": -0.59, "rev-vdW-DF2": 0.08, "RPBE": 0.29}}, "agreement": {"barrier_from_above": "The 4 functionals span 0.61 eV (36% of r²SCAN+rVV10's value), and agree on the sign.", "binding_energy": "The 4 functionals span 1.37 eV (46% of r²SCAN+rVV10's value), and agree on the sign.", "top_over_the_free_atom": "The 4 functionals span 1.98 eV (150% of r²SCAN+rVV10's value), and differ in sign."}, "rates": {"about": "log₁₀ of the passages a second of an atom at the upper landing, by Arrhenius's law with an assumed, and not calculated, attempt frequency of 10¹³ per second. It leaves out getting away on the far side, and the atom's leaving by easier ways.", "at_100_C": {"r²SCAN+rVV10": -9.8, "HSE06+rVV10": -5.8, "rev-vdW-DF2": -12.8, "RPBE": -14.0, "spread_in_decades": 8.2}, "at_400_C": {"r²SCAN+rVV10": 0.3, "HSE06+rVV10": 2.6, "rev-vdW-DF2": -1.3, "RPBE": -2.0, "spread_in_decades": 4.6}}, "landing_from_above": {"height_A": 2.09, "nearest_neighbours_A": {"Mo": [2.79, 2.8, 2.8]}, "guest_hirshfeld_moment_muB": 0.02, "guest_bader_charge_e": 0.08, "largest_move_of_a_sheet_atom_A": 0.14, "cell_moment_muB": {"r²SCAN+rVV10": 1.0, "HSE06+rVV10": 1.0, "rev-vdW-DF2": 1.0, "RPBE": 1.0}, "highest_filled_and_lowest_empty_level_from_the_upper_vacuum_eV": {"r²SCAN+rVV10": [-5.43, -4.93], "HSE06+rVV10": [-5.93, -4.82]}}, "top_of_the_path": {"height_A": 1.49, "nearest_neighbours_A": {"Mo": [2.72, 2.72, 2.77]}, "guest_hirshfeld_moment_muB": 0.1, "guest_bader_charge_e": -0.12, "largest_move_of_a_sheet_atom_A": 1.12, "cell_moment_muB": {"r²SCAN+rVV10": 3.0, "HSE06+rVV10": 1.0, "rev-vdW-DF2": 3.0, "RPBE": 3.0}, "highest_filled_and_lowest_empty_level_from_the_upper_vacuum_eV": {"r²SCAN+rVV10": [-5.75, -5.34], "HSE06+rVV10": [-6.12, -5.26]}, "energy_of_bending_the_sheet_alone_eV": 2.2}, "path": {"about": "From above to below, in r²SCAN+rVV10, without the finer mesh. Energies count from the landing from above, and the images' include the smearing's entropy.", "steps": [{"minimum_eV": 0.0, "height_A": 2.09, "nearest_neighbours_A": {"Mo": [2.79, 2.8, 2.8]}}, {"hop": "climbed", "top_eV": 1.65, "images_height_A": [2.09, 1.76, 1.49, 1.34, 1.09], "images_eV": [0.0, 0.56, 1.69, 1.49, 1.27], "images_cell_moment_muB": [1.0, 1.0, 1.0, 1.0, 1.0]}, {"minimum_eV": 1.27, "height_A": 1.09, "nearest_neighbours_A": {"Mo": [2.71, 2.71, 2.81]}}, {"hop": "climbed", "top_eV": 1.62, "images_height_A": [1.09, 0.61, -0.0, -0.61, -1.09], "images_eV": [1.27, 1.41, 1.62, 1.41, 1.27], "images_cell_moment_muB": [1.0, 1.0, 1.0, 1.0, 1.0]}, {"minimum_eV": 1.27, "height_A": -1.09, "nearest_neighbours_A": {"Mo": [2.71, 2.71, 2.81]}}, {"hop": "a copy of another by symmetry", "top_eV": 1.65, "images_height_A": [-1.09, -1.34, -1.49, -1.76, -2.09], "images_eV": [1.27, 1.49, 1.69, 0.56, 0.0], "images_cell_moment_muB": [1.0, 1.0, 1.0, 1.0, 1.0]}, {"minimum_eV": 0.0, "height_A": -2.09, "nearest_neighbours_A": {"Mo": [2.79, 2.8, 2.8]}}], "crosses_this_far_from_the_axis_A": 0.7, "higher_paths_tops_eV": [2.1]}, "structures": {"about": "Cartesian positions in Å, from r²SCAN+rVV10, of the guest and of 24 of the sheet's atoms about its way.", "cell": [[14.847, 8.572, 0.0], [-14.847, 8.572, 0.0], [0.0, 0.0, 17.0]], "empty": ["Mo 3.23 -1.87 0.00", "Mo 1.52 0.88 0.00", "S 3.18 0.02 1.52", "S 3.18 0.02 -1.52", "Mo 4.91 0.96 0.00", "Mo -1.52 0.88 0.00", "Mo -3.28 3.77 0.00", "S -1.61 2.75 1.52", "S -1.61 2.75 -1.52", "Mo 0.00 3.73 0.00", "S 1.61 2.75 1.52", "S 1.61 2.75 -1.52", "Mo 3.28 3.77 0.00", "Mo -1.62 -4.73 0.00", "Mo -3.23 -1.87 0.00", "S -1.57 -2.77 1.52", "S -1.57 -2.77 -1.52", "Mo 1.62 -4.73 0.00", "Mo 0.00 -1.75 0.00", "S 1.57 -2.77 1.52", "S 1.57 -2.77 -1.52", "Mo -4.91 0.96 0.00", "S -3.18 0.02 1.52", "S -3.18 0.02 -1.52"], "landing_from_above": ["Ag 0.00 0.04 2.10", "Mo 3.27 -1.88 0.01", "Mo 1.66 0.88 0.01", "S 3.27 0.01 1.53", "S 3.26 0.00 -1.53", "Mo 4.95 0.95 0.00", "Mo -1.66 0.89 0.01", "Mo -3.30 3.79 0.00", "S -1.63 2.79 1.51", "S -1.63 2.78 -1.50", "Mo 0.00 3.77 0.00", "S 1.63 2.78 1.51", "S 1.63 2.78 -1.50", "Mo 3.30 3.79 0.00", "Mo -1.63 -4.74 0.01", "Mo -3.27 -1.88 0.01", "S -1.61 -2.80 1.53", "S -1.60 -2.78 -1.51", "Mo 1.63 -4.74 0.01", "Mo 0.00 -1.81 0.02", "S 1.61 -2.80 1.53", "S 1.60 -2.78 -1.51", "Mo -4.95 0.95 0.00", "S -3.27 0.01 1.53", "S -3.26 0.00 -1.53"], "top_of_the_path": ["Ag -0.35 0.20 1.54", "Mo 3.34 -1.93 0.00", "Mo 1.80 0.88 0.02", "S 3.36 -0.04 1.54", "S 3.33 -0.04 -1.54", "Mo 4.98 0.91 -0.01", "Mo -2.46 1.42 0.24", "Mo -3.22 4.03 0.01", "S -1.62 3.16 1.65", "S -1.65 2.96 -1.47", "Mo 0.03 3.86 0.02", "S 1.65 2.80 1.52", "S 1.63 2.78 -1.49", "Mo 3.30 3.78 -0.01", "Mo -1.62 -4.74 -0.01", "Mo -3.33 -1.96 0.02", "S -1.60 -2.83 1.52", "S -1.59 -2.80 -1.49", "Mo 1.70 -4.77 -0.01", "Mo 0.14 -1.99 0.02", "S 1.71 -2.88 1.54", "S 1.70 -2.87 -1.54", "Mo -5.10 0.78 0.01", "S -3.55 -0.18 1.65", "S -3.39 -0.05 -1.48"]}, "run_times": ["relaxation with r²SCAN+rVV10 in our DFT code (3 atoms): 6 s on 8 vCPUs (AMD EPYC).", "starting structures, relaxed by the learned potential PET-MAD-S 1.6 (79 atoms): 63 s on 4 vCPUs (AMD EPYC).", "r²SCAN+rVV10 relaxations in our DFT code, with searches for lower electronic states, 18 runs (79 to 80 atoms): 99 to 722 s each on 16 vCPUs (AMD EPYC, AMD EPYC 9755, Intel Xeon).", "a search for resting places and paths, by the learned potential PET-MAD-S 1.6 (80 atoms): 995 s on 8 vCPUs (AMD EPYC).", "r²SCAN+rVV10 climbing elastic band in our DFT code, with a search for lower electronic states at its top, 3 runs (80 atoms): 727 to 3,465 s each on 16 vCPUs (AMD EPYC, Intel Xeon).", "single points in our DFT code, with searches for lower electronic states, by r²SCAN+rVV10, rev-vdW-DF2, RPBE, 4 runs (1 to 80 atoms): 30 to 2,256 s each on 16 vCPUs (AMD EPYC, Intel Xeon).", "HSE06+rVV10 single point in our DFT code, started from r²SCAN+rVV10's, with searches for lower electronic states, 2 runs (80 atoms): 1,576 to 2,890 s each on 16 vCPUs (Intel Xeon).", "single points in our DFT code, with searches for lower electronic states, by r²SCAN+rVV10 (79 atoms): 1,128 s on 16 vCPUs (Intel Xeon).", "HSE06+rVV10 single point in our DFT code, started from r²SCAN+rVV10's, with searches for lower electronic states (1 atoms): 14 s on one H100.", "HSE06+rVV10 single point in our DFT code, started from r²SCAN+rVV10's, with searches for lower electronic states (79 atoms): 59 s on one H200.", "r²SCAN+rVV10 relaxation of the solid metal in our DFT code (1 atoms): 7 s on 8 vCPUs (AMD EPYC)."]}